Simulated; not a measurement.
{"formula": "Zr6GaSn", "space_group": "Pm-3", "property": "plasma frequency and Fermi velocity", "method": {"name": "r²SCAN", "program": "The DFT code and BoltzTraP2 26.3.1", "known_error": "In our tests on 28 metals, its plasma frequencies missed the measured ones by 13% in the median and were mostly too high, most of all in the magnets Fe and FeSn, at 1.7 and 2.6 times the measured."}, "notes": ["BoltzTraP2 interpolated the bands from 195 irreducible k-points. The sums over the Fermi surface are at 300 K, without spin–orbit coupling. The plasma frequency is Drude's, unscreened. All electrons are taken to have one mean free path λ, which isn't calculated. Correlations that make electrons heavier are left out.", "These are the figures of the magnetic order that is given, and can change much with that order."], "caution": "The crystal's structure or ground state is in some doubt; see the notes after the results.", "values": {"plasma_frequency_eV": 3.6, "rms_fermi_velocity_1e5_m_per_s": 3.55, "resistivity_times_mean_free_path_1e-16_ohm_m2": 14.1, "spin_polarisation_of_current_percent": 24}, "structure": {"cell": {"a": 5.57}, "sites": [["Zr", "6f", 0.2459, 0, 0.5], ["Ga", "1a", 0, 0, 0], ["Sn", "1b", 0.5, 0.5, 0.5]], "relaxed_in": "r²SCAN", "starting_structure": "a calculated one from the Alexandria database"}, "ground_state": {"method": "r²SCAN", "program": "dft", "energy_above_hull_meV_per_atom": 66, "magnetic_order": "ferromagnetic"}, "notes_on_the_results": {"notes": ["The mean plasma frequency is 2.83 eV for the majority spin and 2.22 eV for the minority spin, which add in squares. In these sums the two spins have 0.55 and 0.30 states per eV and atom, with root-mean-square velocities of 3.46 and 3.69 × 10⁵ m/s. With one relaxation time, the current's spin polarisation is 24%, in favour of the majority spin.", "The remaining notes are on the crystal's structure and ground state.", "DFT often gives a metal weak moments that the real one lacks, so this one's may not be real."]}, "run_times": {"this_property": ["r²SCAN single point with band energies, 5 runs (8 atoms, 500 k-points, spin-polarised): from 9 s (bands at 35 k-points) to 28 s (bands at 320 k-points) on 16 vCPUs (AMD EPYC), summing to 88 s.", "BoltzTraP2, band interpolation and Boltzmann transport, 3 runs (8 atoms): from 3 s (15 bands, 35 irreducible k-points) to 6 s (16 bands, 195 irreducible k-points) on 4 vCPUs (AMD EPYC), summing to 13 s.", "Together these used 24 vCPU-minutes."]}}